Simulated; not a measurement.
{"formula": "V2MoO8", "space_group": "Cmm2", "property": "band gap", "method": {"name": "HSE06, without phonons or spin–orbit coupling, but for the values that name the coupling", "program": "dft", "known_error": "In our tests on 25 oxides of early transition metals to which it gave 2 to 4 eV, HSE06 missed the measured gap, mostly an edge of absorption, by 0.4 eV on average, and was usually too wide."}, "notes": ["HSE06's band edges were sought on its k-mesh, at points where the ground state's bands lie at or near their edges, and where its own levels pointed to a narrower gap. So a place that symmetry doesn't fix is usually taken from those bands, and is only rough.", "Coordinates of k are in the reciprocal axes of the conventional cell.", "The remaining notes are on the crystal's structure and ground state.", "A real form can lie above another if it is made at high pressure or temperature. DFT can also misrank two forms, as r²SCAN puts rutile above anatase, and hcp Co above bcc."], "structure": {"cell": {"a": 3.64, "b": 19.148, "c": 4.061}, "sites": [["V", "4e", 0, 0.1878, 0], ["Mo", "2a", 0, 0, 0.0236], ["O", "2a", 0, 0, 0.6059], ["O", "2b", 0, 0.5, 0.1215], ["O", "4e", 0, 0.0978, 0.0991], ["O", "4e", 0, 0.1869, 0.6099], ["O", "4e", 0, 0.291, 0.0839]], "relaxed_in": "r²SCAN+rVV10", "starting_structure": "a calculated one from the Materials Project"}, "values": {"band_gap_eV": 2.12, "gap_type": "indirect", "valence_top_at": "near k = (0.47, 0.03, 0.5)", "conduction_bottom_at": "Γ", "least_direct_gap_eV": 2.62, "least_direct_gap_at": "zone-boundary point k = (0, 1, 0.5)", "band_gap_with_spin_orbit_eV": 2.12}, "ground_state": {"method": "r²SCAN+rVV10", "program": "dft", "energy_above_hull_meV_per_atom": 44, "band_gap_eV": 1.16, "magnetic_order": "none"}, "notes_on_the_results": {"notes": ["Spin–orbit coupling doesn't change the gap in r²SCAN on this structure, and so is taken not to change HSE06's.", "The remaining notes are on the crystal's structure and ground state.", "Another structure of this formula, one from the Materials Project in space group Cm, lies 17 meV per atom below the crystal."]}, "run_times": {"this_property": ["HSE06 single point with band energies (11 atoms, 100 k-points, bands at 4 k-points): 73 s on 16 vCPUs (AMD EPYC).", "r²SCAN single point, 2 runs (11 atoms): 6 s (80 k-points) and 12 s (320 k-points) on 4 vCPUs (AMD EPYC).", "r²SCAN single point with band energies, 3 runs (11 atoms, 80 k-points): from 6 s (bands at 13 k-points) to 22 s (bands at 96 k-points) on 4 vCPUs (AMD EPYC), summing to 36 s.", "r²SCAN+SOC single point with band energies (11 atoms, 80 k-points, with a search for the band edges): 1.8 min on 16 vCPUs (AMD EPYC).", "Together these used 51 vCPU-minutes.", "Of these, the runs added for a study of the band edges with spin–orbit coupling used 32 vCPU-minutes."]}}